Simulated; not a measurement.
{"formula": "BaCa2MgSi2O8", "space_group": "P-3", "property": "point defect", "of": {"defect": "Dy on Ca's site"}, "method": {"name": "r²SCAN supercell at one k-point, searched from several starting structures in PBEsol, corrected for its size, and set against HSE06's band edges, with the 4f electrons of Dy held in the core, as many as Dy³⁺ has", "program": "VASP 6.6.1, with our DFT code for the band edges and the permittivity, and pydefect 0.10.1 for the correction", "known_error": "This sort of defect wasn't checked systematically, but donors' levels deeper than 0.1 eV were 0.4 eV from measured ones on average, and anion vacancies' 0.6 eV; any level at which the 4f shell of Dy gains or loses an electron is missing, and so is any charge that needs one; formation energies were 0.5 eV off for Schottky and Frenkel pairs, nearly all in halides, and a like calculation of neutral oxygen vacancies was 0.8 eV off."}, "notes": ["Charges from +1 to −1 were calculated, in a supercell of 112 atoms whose images lie 10.9 Å apart. There, at one mean-value k-point, away from Γ, VASP relaxed eleven defect structures with PBEsol, and then, with r²SCAN, the best at each charge that the defect held. A relaxation stops, often at its first step in the second functional, once it is predicted to gain under 4 meV more in the first or 8 meV in the second, and that gain is counted. One that runs out of steps may have up to 50 meV left. The size correction (after Kumagai and Oba) uses a static permittivity of 10.2 to 13.8 by axis.", "The 4f electrons of Dy are held in the core, so any band edge, level or trapping that they would bring is left out.", "The remaining notes are on the crystal's structure and ground state.", "The gap in r²SCAN is typically 20 to 30% too narrow, by our tests."], "caution": "Some of these results are doubtful; see the notes after them.", "structure": {"cell": {"a": 5.425, "c": 6.8}, "sites": [["Ba", "1a", 0, 0, 0], ["Ca", "2d", "1/3", "2/3", 0.3407], ["Mg", "1b", 0, 0, 0.5], ["Si", "2d", "1/3", "2/3", 0.7727], ["O", "2d", "1/3", "2/3", 0.0085], ["O", "6g", 0.1163, 0.3544, 0.6752]], "relaxed_in": "r²SCAN", "starting_structure": "a measured one from the Crystallography Open Database"}, "values": {"host_band_gap_eV": 6.93, "stable_charges": null, "transition_levels": [{"charges": "+1/0", "above_valence_band_eV": null, "below_conduction_band_eV": null}, {"charges": "0/-1", "above_valence_band_eV": null, "below_conduction_band_eV": null}], "formation_energy_with_fermi_level_at_valence_band_top_eV": {"+1": -3.91, "0": null, "-1": 8.92}, "formation_energy_with_fermi_level_in_mid_gap_eV": -0.45, "growth_for_these_energies": {"favours_the_defect": "most", "chemical_potentials_from_elements_at_0_K_eV": {"Dy": -2.45, "Ca": -1.9}, "in_equilibrium_with": ["elemental Si", "solid Ba₃CaSi₂O₈ from Alexandria", "solid MgO from the Materials Project", "solid Dy₂SiO₅ from the Materials Project", "solid Ba₂MgSi₂O₇ from the Materials Project"]}, "unpaired_electrons_outside_4f_shells": {"+1": 0, "0": 1, "-1": 0}}, "ground_state": {"method": "r²SCAN", "program": "our DFT code", "energy_above_hull_meV_per_atom": 0, "magnetic_order": "none"}, "notes_on_the_results": {"notes": ["Aligned by the mean electrostatic potential, HSE06's valence-band top lies 0.79 eV below r²SCAN's, and its conduction-band bottom 0.15 eV above r²SCAN's, whose gap is 5.99 eV with the supercell's settings. Unless it is said below, a deep level stays put while those edges move, so its depth changes by that edge's shift.", "The charges' crossing (+1/−1) lies 6.42 eV above the valence-band top.", "At a charge of +1, it has 7 O at 2.21 to 2.63 Å, where Ca had 7 O at 2.26 to 2.73 Å. At a charge of −1, it has 6 O at 2.22 to 2.83 Å, where Ca had 7 O at 2.26 to 2.73 Å (of which 1 O is now 3.07 Å away), and lies 0.3 Å off the site. At a charge of 0 the defect has the localised electron. 51% of its orbital is on one Dy, with 23% in all on three O, 7% on one Ba and 6% on one Si nearby. The Dy's 10 bonds to O, of 2.21 to 3.03 Å, change by between −0.03 and +0.20 Å.", "The following capture's numbers are only for information, and aren't settled, since the energy of one of its two charges isn't. At a charge of 0 the defect can capture a hole from the valence-band top, which frees 5.91 eV. The atoms then move, by 3.5 amu^½ Å in mass-weighted distance, and give 1.94 eV to phonons, so the emission peaks at 3.97 eV. Of that relaxation, 0.39 eV is the correction for the cell's size, mostly for the ions' polarisation beyond it. The motion and its forces are only those within the cell. By the forces that set off that motion, the phonons' mean energy is 66 meV, and so the Huang–Rhys factor is 30. That makes the band 0.84 eV wide at half its height in the cold, and 0.91 eV at 300 K. The two states' parabolas cross 2.0 eV up, which is the classical barrier to capture without light. Any error in HSE06's gap passes into these energies.", "At a charge of 0 the electron settles deeply on Dy, whose empty d levels r²SCAN may put far too low, so that charge's energy and levels aren't settled.", "These numbers aren't settled, and are only for information. The charges that came out stable are +1, 0 and −1. With the Fermi level at the valence-band top, the formation energy came out at 2.00 eV at a charge of 0. A localised carrier's energy is from an orbital of the distorted cell without it, and moves with its band edge from r²SCAN to HSE06. Counted from the valence-band top, the runs put the level (+1/0) at 5.91 eV and the level (0/−1) at 6.93 eV.", "O₂ is taken as no richer than at 1000 K and 1 bar, and all else is at 0 K. With the Fermi level less than 3.91 eV above the valence-band top its energy is below zero, so it would form until it had pushed the Fermi level back.", "Only the nearest neighbours are listed, so longer bonds may be left out. HSE06 often makes so wide a gap too narrow, by a few tenths of an eV or, in the widest, by over 2 eV, so levels may lie further from one edge or both than is given, and one just inside the true gap may be missed. The edges' error also passes into the formation energies of charged states, and of those with a shallow or localised carrier.", "The remaining notes are on the crystal's structure and ground state.", "Learned potentials relaxed some other structures of this formula and put them higher, and DFT didn't calculate them, so one may still be lower."]}, "run_times": {"this_property": ["Our DFT code, r²SCAN single point (14 atoms, 72 k-points): 8 s on 4 vCPUs (AMD EPYC).", "Our DFT code, HSE06 single point with band energies (14 atoms, 36 k-points, bands at 1 k-point): 34 s on 16 vCPUs (AMD EPYC).", "Our DFT code, r²SCAN single point with band energies (14 atoms, 135 k-points, bands at 4 k-points): 8 s on 4 vCPUs (AMD EPYC).", "Our DFT code, r²SCAN DFPT Γ-point phonons, permittivity and Born charges with their ground state (14 atoms, 72 k-points, further k-points of its own for the field's response): 18 s on 16 vCPUs (AMD EPYC).", "pydefect, finite-size charge corrections, 17 runs: 2 to 4 s each on 4 vCPUs (AMD EPYC), summing to 48 s.", "Its runs, timed or not, include those on the perfect crystal, and any on an element, but not those behind its hull of competing phases."]}}